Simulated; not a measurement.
{"formula": "Zr3Zn4Sn2", "space_group": "C2/m", "property": "relaxed structure and formation energy", "method": {"name": "r²SCAN", "program": "dft", "known_error": "On alloys and other crystals with few anions or none in our tests, it missed measured formation enthalpies by 0.05 eV per atom and volumes by 1.5% on average. Its competing phases and elements may have used any of our builds. Put on one zero, their energies agreed within 0.13 meV per atom in nine of ten, but about one magnetic run in fifty ended in another state."}, "notes": ["A learned potential took the relaxation's first steps, and DFT finished it. No distortion of lower symmetry was looked for, except any that an order of spins or orbitals brings, so the crystal may be unstable against one.", "The values with spin–orbit coupling rest on a further run, with no atom moved. All the others leave it out.", "The hull is built from a list of measured and predicted phases of these elements, in the same method. Most of those were relaxed by a learned potential and then loosely by DFT, which in a few left the potential's cell as it was.", "In our tests the cohesive energies of 22 transition metals missed by 0.4 eV per atom on average, and a compound carries its elements' errors in proportion.", "The states at the Fermi level are averaged over about 0.1 eV.", "A label such as Zr1 counts that element's sites, in the structure's order.", "The formation energy is relative to ω-Zr (lower in r²SCAN than its usual form), hcp Zn and grey Sn.", "Our list of phases has no other structure of this formula, so none was compared.", "r²SCAN puts grey tin, the reference for Sn, about 0.1 eV per atom too far below white tin, the metal (against the real difference in Mehl et al., arXiv:2010.07168). So a metal's formation energy can be about 0.1 eV too high for each Sn atom, as our fit to measured intermetallics also finds, with a wide scatter. That changes its energy above the hull only where elemental Sn is a competing phase."], "values": {"formation_energy_eV_per_atom": -0.401, "energy_above_hull_meV_per_atom": 25, "cohesive_energy_eV_per_atom": 3.68, "band_gap_eV": 0.0, "states_at_fermi_level_per_eV_per_atom": 0.19, "unenhanced_sommerfeld_coefficient_mJ_per_K2_per_mol_of_atoms": 0.45, "density_g_per_cm3": 7.6, "volume_Å3_per_atom": 18.77, "magnetic_order": "none", "formation_energy_with_spin_orbit_eV_per_atom": -0.402, "band_gap_with_spin_orbit_eV": 0.0, "states_at_fermi_level_with_spin_orbit_per_eV_per_atom": 0.19, "dimensions_of_bonding": 3, "is_polar": false, "nearest_neighbours_Å": {"Zn–Zn": 2.41, "Zn–Sn": 2.64, "Zr–Zn": 2.86}, "neighbours": {"Zr1": "8 Zn (2 at 2.86, 2 at 2.96 and 4 at 3.22 Å), 4 Sn at 3.04 Å and 2 Zr at 3.32 Å", "Zr2": "8 Zn at 2.87 to 3.32 Å, 4 Sn (1 at 3.02, 2 at 3.03 and 1 at 3.12 Å) and 2 Zr at 3.32 and 3.36 Å", "Zn1": "2 Zn at 2.41 and 2.84 Å, 2 Sn at 2.64 Å and 6 Zr at 2.87 to 3.32 Å", "Zn2": "3 Zn (2 at 2.46 and 1 at 2.84 Å), 1 Sn at 2.66 Å and 6 Zr at 2.86 to 3.22 Å", "Sn": "3 Zn (2 at 2.64 and 1 at 2.66 Å) and 6 Zr at 3.02 to 3.12 Å"}, "lowest_mixture_of_other_formulas": [{"formula": "ZrZn2Sn", "space_group": "P4/mmm", "share_of_atoms": 0.384, "formation_energy_eV_per_atom": -0.349, "structure_is_from": "Alexandria"}, {"formula": "Zr5ZnSn3", "space_group": "P6_3/mcm", "share_of_atoms": 0.379, "formation_energy_eV_per_atom": -0.644, "structure_is_from": "the Materials Project"}, {"formula": "Zr5Zn39", "space_group": "C2/m", "share_of_atoms": 0.237, "formation_energy_eV_per_atom": -0.203, "structure_is_from": "the Materials Project"}], "energy_above_that_mixture_meV_per_atom": 25}, "structure": {"cell": {"a": 10.232, "b": 4.42, "c": 8.283, "beta": 115.62}, "sites": [["Zr", "2a", 0, 0, 0], ["Zr", "4i", 0.3312, 0, 0.333], ["Zn", "4i", 0.0198, 0, 0.3667], ["Zn", "4i", 0.2533, 0, 0.9363], ["Sn", "4i", 0.3859, 0, 0.7218]], "relaxed_in": "r²SCAN", "before_relaxation": {"source": "a calculated one from the Alexandria database", "space_group": "C2/m", "cell": {"a": 10.281, "b": 4.467, "c": 8.372, "beta": 116.35}, "sites": [["Zr", "2a", 0, 0, 0], ["Zr", "4i", 0.3318, 0, 0.3326], ["Zn", "4i", 0.0224, 0, 0.3688], ["Zn", "4i", 0.254, 0, 0.9369], ["Sn", "4i", 0.3855, 0, 0.722]]}}, "notes_on_the_results": {"notes": ["No lower state came from starting with parallel spins.", "It has no gap, as the valence and conduction bands overlap, by at least 0.67 eV.", "With spin–orbit coupling it has no gap, as the valence and conduction bands overlap by at least 0.65 eV. Without it there is none, as they overlap by at least 0.67 eV. The two overlaps come from different k-points, so a change in them needn't all be the coupling's."]}, "run_times": {"relaxation_and_ground_state": ["The learned potential PET-MAD, first guess at the structure, which DFT may not use (9 atoms): 12 s on 4 vCPUs (Intel Xeon).", "r²SCAN single point, 4 runs (9 atoms): from 11 s (192 k-points, light settings) to 19 s (192 k-points, spin-polarised, light settings) on 4 vCPUs (AMD EPYC), summing to 63 s.", "r²SCAN single point (9 atoms, 576 k-points): 11 s on 16 vCPUs (AMD EPYC).", "r²SCAN relaxation (9 atoms, 240 k-points, 6 steps): 17 s on 16 vCPUs (AMD EPYC).", "r²SCAN single point with band energies, 3 runs (9 atoms, 288 k-points): from 7 s (bands at 47 k-points) to 30 s (bands at 1,275 k-points) on 16 vCPUs (AMD EPYC), summing to 51 s.", "r²SCAN single point with band energies (9 atoms, 288 k-points, bands at 20 k-points): 18 s on 4 vCPUs (AMD EPYC).", "r²SCAN single point with density of states (9 atoms, 120 k-points, 960-point k-mesh for the density of states): 14 s on 16 vCPUs (AMD EPYC).", "r²SCAN+SOC single point with density of states (9 atoms, 120 k-points, 960-point k-mesh for the density of states): 35 s on 16 vCPUs (AMD EPYC).", "r²SCAN+SOC single point with band energies (9 atoms, 120 k-points, bands at 13 k-points): 13 s on 16 vCPUs (AMD EPYC).", "Together these used 44 vCPU-minutes."]}}